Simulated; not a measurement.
{"formula": "RuIn3", "space_group": "P4_2/mnm", "property": "sound speeds, the Debye temperature, and rough estimates of the thermal conductivity", "method": {"name": "Christoffel's equation for sound, starting from the crystal as relaxed in revPBE+D3", "program": "dft", "run_in": "revPBE+D3", "by_quantity": ["Debye temperature, longitudinal speed of sound, transverse speed of sound: revPBE+D3, from the elastic constants"], "in_general": "The elastic constants, from strained cells in the ground state's own method, give the speeds and the Debye temperature. Cahill's model gives the conductivity of a glass, and Slack's formula a rough one for the crystal, with no scattering calculated and the anharmonicity guessed from Poisson's ratio. In our test on 51 measured crystals, with r²SCAN's elastic constants, Slack's was typically off by a factor of 2.6, either way. The ground state's own program gives the stresses. Our own scripts fit the elastic constants to them, and apply the published formulas."}, "values": {"longitudinal_sound_speed_of_a_polycrystal_in_km/s": 4.44, "shear_sound_speed_of_a_polycrystal_in_km/s": 2.54, "Debye_mean_of_the_sound_speeds_in_km/s": 2.8, "highest_sound_speed_in_any_direction_in_km/s": 4.69, "lowest_sound_speed_in_any_direction_in_km/s": 2.02, "acoustic_impedance_of_a_polycrystal_in_MRayl": 37.0, "Debye_temperature_from_the_elastic_constants_in_K": 297, "least_lattice_thermal_conductivity_at_300_K_by_Cahill's_model_in_W/(m_K)": 0.63, "lattice_thermal_conductivity_at_300_K_by_Slack's_formula_in_W/(m_K)": 5.8}, "structure": {"cell": {"a": 7.014, "c": 7.21}, "sites": [["Ru", "4f", 0.1539, 0.1539, 0], ["In", "4c", 0, 0.5, 0], ["In", "8j", 0.3444, 0.3444, 0.2608]], "relaxed_in": "revPBE+D3", "starting_structure": "a calculated one from the Materials Project"}, "notes_on_the_results": {"notes": ["Sound, from the elastic constants by the DFT code's revPBE+D3: in a polycrystal 4.44 km/s lengthwise and 2.54 in shear, from a bulk modulus of 92.9 GPa, a shear modulus of 53.7 GPa and a density of 8.34 g/cm³. Its acoustic impedance is 37.0 MRayl.", "The three waves' speeds in km/s are 4.45, 2.86 and 2.76 along a; 3.73, 2.86 and 2.86 along c. Over all directions they range from 2.02 to 4.69.", "Debye temperature: 297 K, from a mean speed of 2.80 km/s, which is over the single crystal's directions and weights the slowest waves most.", "Cahill's model gives 0.63 W/(m K) at 300 K for the conductivity that its lattice would have as a glass, which is roughly the least that it could have.", "Slack's formula gives 5.8 W/(m K) at 300 K, for 16 atoms in the primitive cell and a Grüneisen parameter of 1.54, which is only guessed from Poisson's ratio, 0.26. No scattering of phonons was calculated."]}, "run_times": {"this_calculation": ["revPBE+D3 relaxation in a fixed cell for the elastic constants, 4 runs (16 atoms, 10×10×10 k-mesh): from 57 s (3 steps) to 2.8 min (4 steps) on 16 vCPUs (AMD EPYC), summing to 7.2 min."]}}